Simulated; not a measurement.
{"formula": "Sr5(PO4)3Cl", "space_group": "P6_3/m", "property": "band gap", "method": {"name": "HSE06, without phonons or spin–orbit coupling, but for the values that name the coupling", "program": "dft"}, "values": {"band_gap_eV": 6.92, "gap_type": "indirect", "valence_top_at": "M", "conduction_bottom_at": "Γ", "least_direct_gap_eV": 7.03, "least_direct_gap_at": "Γ", "band_gap_with_spin_orbit_eV": 6.92}, "structure": {"cell": {"a": 9.898, "c": 7.191}, "sites": [["Sr", "4f", "1/3", "2/3", 0.0012], ["Sr", "6h", 0.008, 0.2572, 0.25], ["P", "6h", 0.4073, 0.3721, 0.25], ["O", "6h", 0.1435, 0.6622, 0.25], ["O", "6h", 0.533, 0.1209, 0.25], ["O", "12i", 0.0894, 0.3561, 0.5763], ["Cl", "2b", 0, 0, 0]], "relaxed_in": "r²SCAN", "starting_structure": "a measured one from the Crystallography Open Database"}, "ground_state": {"method": "r²SCAN", "program": "dft", "energy_above_hull_meV_per_atom": 0, "band_gap_eV": 5.94, "magnetic_order": "none"}, "notes_on_the_results": {"notes": ["Spin–orbit coupling doesn't change the gap in r²SCAN on this structure, and so is taken not to change HSE06's."], "on_the_method": {"known_error": "In our tests on 19 crystals other than halides to which it gave over 6 eV, HSE06 missed the measured gap, mostly an edge of absorption, by 0.65 eV on average, and was usually too narrow."}}, "run_times": {"this_property": ["HSE06 single point with band energies (42 atoms, 12 k-points, bands at 4 k-points): 42 s on 16 vCPUs (AMD EPYC).", "r²SCAN+SOC single point with band energies (42 atoms, 36 k-points, with a search for the band edges over many further k-points): 42 s on 16 vCPUs (AMD EPYC).", "Together these used 22 vCPU-minutes.", "Of these, the runs added for a study of the band edges with spin–orbit coupling (methods run: r²SCAN+SOC) used 11 vCPU-minutes.", "A calculation may also rest on runs that weren't added for it."]}}